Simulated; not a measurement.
{"material": "NaTl", "space_group": "P6_3/mmc (194)", "method": "Plane-wave PAW DFT in our DFT code, on a perfect, fully ordered crystal, which may really be disordered, or stable only at another pressure or temperature. The main method, r²SCAN, relaxed it at 0 K within its space group, and searched its primitive cell for a lower electronic or magnetic state. Its Fermi surface is in r²SCAN, PBEsol, LAK (the meta-GGA of Lebeda, Aschebrock and Kümmel), HSE06 and r²SCAN with spin–orbit coupling, all from that structure and any moments, with no further search. Spin–orbit coupling is left out unless it's named. The interpolated bands were cut into sheets at a row of energies, for a thermal mean at 295 K, and Chambers's formula was summed over the electrons' semiclassical orbits on them, without magnetic breakdown. Except in any section on phonons, the scattering isn't calculated. Every state is assumed to have either the same mean free path λ or the same relaxation time, whose size then cancels from the weak-field Hall coefficient.", "definitions": "The Hall tensor R is that of E = (R B) × J, and is negative for electrons. Its mean is a third of its trace. The Hall density is 1/|eR|, from that mean, and counts the carriers only for a single round pocket. ρλ is the resistivity times an equal path, and its mean is that of the mean conductivity. The Hall mobility is the size of the mean R over the mean resistivity, so in an anisotropic metal it mixes directions. It's left out where the anisotropy is extreme, or puts it above the mobility for every choice of axes. The ballistic conductance is per area of the named plane. x lies along a, y in the plane of a and b, and z at right angles to both.", "tests": "Our tests, as shares of a Hall tensor's largest component (or of 0.5e-10 m³/C, if that is more), for assumed scattering: in the main method, finer meshes and sheets moved about 4,000 metals' tensors at 0 K by a median 0.3%, about one in 100 by over 10%, and the worst by 56%. Our own sum over the triangles stands in for the orbits where the usual sheets failed, where ρλ differs over tenfold between directions, or where the tensors at 0 and 295 K lie very far apart. In PBEsol, VASP with BoltzTraP2 repeated 131 cells of up to 8 atoms within a median 2.5% for equal paths and 5% for equal times, though a tenth were over about 20% off, and the worst 73%. The finer settings moved the mean transverse magnetoresistance at 100 T nm by a median 0.3% of itself and up to 20%, where it's over 0.001%. HSE06's k-mesh is twice as coarse as the others', and neither it nor the phonons' meshes were tested.", "lab_check": "Our Hall coefficients missed their lab check, which was fixed beforehand for equal paths. In 15 nonmagnetic compounds at room temperature, two of them silicides and none an aluminide, the main method's differed from the measured ones by a median 59%, with one sign wrong, and 5 of 14 elements' signs were wrong too. For equal times the compounds' differed by 57%, with no sign wrong. With the phonons' own scattering they differed by 39%, with no sign wrong, in the 14 that gave a value. Most of the measurements are of films or were read off figures, and three doubtful ones were left out. Other studies of three of our worst misses, which we looked for only afterwards, differ from those used by up to tenfold and lie nearer to ours, so these figures may overstate our errors up to twofold.", "series": ["The Na–Tl system: Hall coefficients"], "doubts": ["Some of these results are doubtful; see the notes after them."], "with_the_phonons'_scattering": "Its phonons weren't calculated, so its stability is unchecked too.", "Hall_coefficient_at_295_K_for_assumed_scattering_1e-10_m3_C": {"r²SCAN": {"equal_mean_free_paths": {"field along a": -103.0, "field along c": -18.6, "mean": -74.5}, "equal_relaxation_times": {"field along a": -82.5, "field along c": -21.5, "mean": -62.2}}, "PBEsol": {"equal_mean_free_paths": {"field along a": -57.6, "field along c": -14.8, "mean": -43.3}, "equal_relaxation_times": {"field along a": -51.9, "field along c": -11.1, "mean": -38.3}}, "LAK": {"equal_mean_free_paths": {"field along a": -94.9, "field along c": -18.6, "mean": -69.4}, "equal_relaxation_times": {"field along a": -78.4, "field along c": -20.9, "mean": -59.2}}, "HSE06": {"equal_mean_free_paths": {"field along a": -91.7, "field along c": -19.1, "mean": -67.5}, "equal_relaxation_times": {"field along a": -77.3, "field along c": -19.7, "mean": -58.1}}, "r²SCAN with spin–orbit coupling": {"equal_mean_free_paths": {"field along a": 216.0, "field along c": -12.7, "mean": 139.0}, "equal_relaxation_times": {"field along a": -302.0, "field along c": -351.0, "mean": -319.0}}}, "its_mean_for_equal_paths": {"sign": "The methods disagree on its sign.", "range_across_methods_1e-10_m3_C": 214.0, "as_percent_of_their_mean_size": 270.0, "equal_times_give_the_opposite_sign_in": ["r²SCAN with spin–orbit coupling"]}, "from_that_mean": {"r²SCAN": {"sign": "as of electrons", "Hall_density_1e22_per_cm3": 0.0837, "Hall_density_per_atom": 0.0248, "Hall_mobility_for_each_nm_of_path_cm2_V_s": 12.6}, "PBEsol": {"sign": "as of electrons", "Hall_density_1e22_per_cm3": 0.144, "Hall_density_per_atom": 0.0427, "Hall_mobility_for_each_nm_of_path_cm2_V_s": 11.2}, "LAK": {"sign": "as of electrons", "Hall_density_1e22_per_cm3": 0.0899, "Hall_density_per_atom": 0.0267, "Hall_mobility_for_each_nm_of_path_cm2_V_s": 12.1}, "HSE06": {"sign": "as of electrons", "Hall_density_1e22_per_cm3": 0.0925, "Hall_density_per_atom": 0.0274, "Hall_mobility_for_each_nm_of_path_cm2_V_s": 12.5}}, "by_band_in_r²SCAN_for_equal_paths": {"about": "The bands near the Fermi level, upwards in energy, but for those with next to no part. Two that a screw axis sticks together on a face of the zone count as one.", "bands": [{"percent_of_the_conductivity": 36.5, "part_of_the_mean_Hall_coefficient_1e-10_m3_C": 8.62}, {"percent_of_the_conductivity": 63.5, "part_of_the_mean_Hall_coefficient_1e-10_m3_C": -83.2}]}, "magnetoresistance": {"about": "The rise of the resistivity in a field, in % and to no finer than 0.001, for equal paths. It depends only on the field times the path. A mean is over fields and currents along x, y and z. These values have no lab check.", "transverse_mean": {"r²SCAN": {"100 T nm": 3.3, "1000 T nm": 97.0}, "PBEsol": {"100 T nm": 2.8, "1000 T nm": 81.0}, "LAK": {"100 T nm": 3.3, "1000 T nm": 96.0}, "HSE06": {"100 T nm": 3.5, "1000 T nm": 98.0}, "r²SCAN with spin–orbit coupling": {"100 T nm": 6.5, "1000 T nm": 270.0}}, "longitudinal_mean": {"r²SCAN": {"100 T nm": 0.69, "1000 T nm": 7.3}, "PBEsol": {"100 T nm": 0.75, "1000 T nm": 9.9}, "LAK": {"100 T nm": 0.68, "1000 T nm": 7.3}, "HSE06": {"100 T nm": 0.72, "1000 T nm": 7.8}, "r²SCAN with spin–orbit coupling": {"100 T nm": 1.4, "1000 T nm": 17.0}}, "in_r²SCAN_at_100_T_nm": {"field along x": {"current along x": 0.44, "current along y": 0.99, "current along z": 4.5}, "field along y": {"current along x": 0.96, "current along y": 0.51, "current along z": 4.6}, "field along z": {"current along x": 4.4, "current along y": 4.4, "current along z": 1.1}}}, "Fermi_surface": {"r²SCAN": {"rho_lambda_1e-16_ohm_m2": {"along a": 42.6, "along c": 280.0, "mean": 59.3}, "mean_speed_1e5_m_s": 5.55, "ballistic_conductance_1e15_S_m2": {"(0001)": 0.0485, "(10-10)": 0.151, "(11-20)": 0.157, "(10-11)": 0.141}}, "PBEsol": {"rho_lambda_1e-16_ohm_m2": {"along a": 27.5, "along c": 200.0, "mean": 38.5}, "mean_speed_1e5_m_s": 6.31, "ballistic_conductance_1e15_S_m2": {"(0001)": 0.0661, "(10-10)": 0.233, "(11-20)": 0.243, "(10-11)": 0.217}}, "LAK": {"rho_lambda_1e-16_ohm_m2": {"along a": 41.2, "along c": 260.0, "mean": 57.2}, "mean_speed_1e5_m_s": 5.63, "ballistic_conductance_1e15_S_m2": {"(0001)": 0.0512, "(10-10)": 0.157, "(11-20)": 0.162, "(10-11)": 0.146}}, "HSE06": {"rho_lambda_1e-16_ohm_m2": {"along a": 38.8, "along c": 253.0, "mean": 54.1}, "mean_speed_1e5_m_s": 6.13, "ballistic_conductance_1e15_S_m2": {"(0001)": 0.0535, "(10-10)": 0.166, "(11-20)": 0.172, "(10-11)": 0.154}}, "r²SCAN with spin–orbit coupling": {"rho_lambda_1e-16_ohm_m2": {"along a": 179.0, "along c": 590.0, "mean": 233.0}, "mean_speed_1e5_m_s": 4.98, "ballistic_conductance_1e15_S_m2": {"(0001)": 0.0177, "(10-10)": 0.037, "(11-20)": 0.0385, "(10-11)": 0.0348}}}, "at_0_K": {"Hall_coefficient_1e-10_m3_C": {"r²SCAN": {"equal_mean_free_paths": {"field along a": -95.1, "field along c": -20.5, "mean": -70.2}, "equal_relaxation_times": {"field along a": -84.9, "field along c": -22.0, "mean": -63.9}}, "LAK": {"equal_mean_free_paths": {"field along a": -96.1, "field along c": -20.1, "mean": -70.7}, "equal_relaxation_times": {"field along a": -80.9, "field along c": -21.4, "mean": -61.0}}, "HSE06": {"equal_mean_free_paths": {"field along a": -95.0, "field along c": -19.9, "mean": -69.9}, "equal_relaxation_times": {"field along a": -79.3, "field along c": -20.0, "mean": -59.6}}, "r²SCAN with spin–orbit coupling": {"equal_mean_free_paths": {"field along a": 362.0, "field along c": 73.6, "mean": 266.0}, "equal_relaxation_times": {"field along a": -256.0, "field along c": -391.0, "mean": -301.0}}}, "largest_change_of_a_component_with_finer_meshes_and_sheets_in_r²SCAN": {"equal_mean_free_paths": {"1e-10_m3_C": 0.24, "percent_of_the_largest_component": 0.3}, "equal_relaxation_times": {"1e-10_m3_C": 0.1, "percent_of_the_largest_component": 0.1}}}, "copper_calculated_likewise": {"Hall_coefficient_at_295_K_1e-10_m3_C": {"with_the_phonons'_scattering": {"r²SCAN": -0.399, "PBEsol": -0.389, "RPBE": -0.477}, "equal_mean_free_paths": {"r²SCAN": -0.357, "PBEsol": -0.358, "LAK": -0.35, "HSE06": -0.375}, "equal_relaxation_times": {"r²SCAN": -0.452, "PBEsol": -0.453, "LAK": -0.444, "HSE06": -0.472}}, "transverse_magnetoresistance_at_100_T_nm_percent": {"r²SCAN": 0.027, "PBEsol": 0.027, "LAK": 0.027, "HSE06": 0.028}}, "structure_in_r²SCAN": {"conventional_cell": {"lengths_A": [5.1622, 5.1622, 10.2813], "angles_deg": [90.0, 90.0, 120.0]}, "primitive_vectors_A": [[5.1622, 0.0, 0.0], [-2.5811, 4.4706, 0.0], [0.0, 0.0, 10.2813]], "fractional_sites": [["Na", 0.3333, 0.6667, 0.5797], ["Na", 0.6667, 0.3333, 0.0797], ["Na", 0.6667, 0.3333, 0.4203], ["Na", 0.3333, 0.6667, 0.9203], ["Tl", 0.0, 0.0, 0.25], ["Tl", 0.0, 0.0, 0.75], ["Tl", 0.3333, 0.6667, 0.25], ["Tl", 0.6667, 0.3333, 0.75]]}, "notes_on_the_results": {"doubts": ["In r²SCAN with spin–orbit coupling its Fermi surface is small, so a slight shift of its bands or slight doping could change these values greatly.", "In r²SCAN its ρλ differs 6.6-fold between directions, so a polycrystal's Hall coefficient can lie far from this mean."]}, "run_times": ["r²SCAN relaxation of the crystal, with a search for lower electronic states, in our DFT code (8 atoms): 52 s on 32 vCPUs (AMD EPYC).", "r²SCAN Fermi sheets at 295 K, with their orbits in a magnetic field, in our DFT code (8 atoms): 109 s on 16 vCPUs (Intel Xeon).", "r²SCAN Fermi sheets at 0 K, with their orbits in a magnetic field, in our DFT code, 2 runs (8 atoms): 10 to 24 s each on 16 vCPUs (AMD EPYC, Intel Xeon).", "PBEsol Fermi sheets at 295 K, with their orbits in a magnetic field, in our DFT code (8 atoms): 83 s on 16 vCPUs (Intel Xeon).", "LAK Fermi sheets at 295 K, with their orbits in a magnetic field, in our DFT code (8 atoms): 49 s on 16 vCPUs (AMD EPYC).", "LAK Fermi sheets at 0 K, with their orbits in a magnetic field, in our DFT code (8 atoms): 16 s on 16 vCPUs (AMD EPYC).", "HSE06 Fermi sheets at 295 K, with their orbits in a magnetic field, in our DFT code (8 atoms): 63 s on 16 vCPUs (AMD EPYC).", "HSE06 Fermi sheets at 0 K, with their orbits in a magnetic field, in our DFT code (8 atoms): 54 s on 16 vCPUs (AMD EPYC).", "r²SCAN with spin–orbit coupling Fermi sheets at 295 K, with their orbits in a magnetic field, in our DFT code (8 atoms): 128 s on 16 vCPUs (Intel Xeon).", "r²SCAN with spin–orbit coupling Fermi sheets at 0 K, with their orbits in a magnetic field, in our DFT code (8 atoms): 61 s on 16 vCPUs (Intel Xeon)."]}